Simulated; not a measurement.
{"formula": "Cs2CeSc2S6", "space_group": "C2/m", "property": "refractive index and optical absorption", "method": {"name": "r²SCAN+rVV10 by independent particles, moved to HSE06's gap, without excitons, local fields, phonons or spin–orbit coupling", "program": "dft", "known_error": "In our tests on 54 crystals with direct gaps over 1.2 eV, it missed the refractive index measured below the gap by 3% on average, while Abbe numbers were about a quarter too high, and absorption near the edge was often only half the measured."}, "notes": ["r²SCAN+rVV10 misplaces the f levels of Ce, so the transitions from or to them are unreliable.", "The onsets share the error of HSE06's gap. In our three tests on gaps that end in an empty f level, HSE06 without spin–orbit coupling lay 0 to 1.1 eV above the measured optical gap.", "The remaining notes are on the crystal's structure and ground state.", "r²SCAN leaves the 4f electron of trivalent Ce at the Fermi level, which can make an insulator a metal. A partly filled 4f shell has several states in r²SCAN, and a calculation can end in one that is up to 0.1 eV per atom above the lowest.", "The gap in r²SCAN+rVV10 is typically 20 to 30% too narrow, by our tests."], "caution": "Some of these results are doubtful; see the notes after them.", "structure": {"cell": {"a": 6.681, "b": 11.645, "c": 8.432, "beta": 105.25}, "sites": [["Cs", "4g", 0, 0.1658, 0], ["Ce", "2c", 0, 0, 0.5], ["Sc", "4h", 0, 0.3333, 0.5], ["S", "4i", 0.2888, 0, 0.3253], ["S", "8j", 0.23, 0.1728, 0.6737]], "relaxed_in": "r²SCAN+rVV10", "starting_structure": "a calculated one from the Alexandria database"}, "values": {"refractive_index_at_long_wavelengths": 2.24, "electronic_permittivity": 5.01, "refractive_index_at_589_nm": 2.4, "refractive_index_at_589_nm_by_polarisation": {"perpendicular to the ab plane": 2.2, "along a": 2.49, "along b": 2.49}, "birefringence_at_long_wavelengths": 0.193, "birefringence_at_589_nm": 0.288, "abbe_number": null, "onset_of_direct_absorption_at_1_per_μm_eV": 2.82, "onset_above_band_gap_eV": 0.37, "onset_of_direct_absorption_at_10_per_μm_eV": 3.03, "direct_absorption_at_589_nm_per_μm": 0, "efficiency_of_an_ideal_solar_cell_0.5_μm_thick_by_direct_absorption_percent": 7.0}, "ground_state": {"method": "r²SCAN+rVV10", "program": "dft", "energy_above_hull_meV_per_atom": 10, "magnetic_order": "none"}, "notes_on_the_results": {"notes": ["Every transition is moved up by 1.15 eV, which makes the least direct gap 2.57 eV, as in HSE06. The band gap in HSE06 is 2.45 eV, and without phonons nothing is absorbed between the two.", "The transition across r²SCAN+rVV10's least direct gap, at Γ, is forbidden or nearly so: its Kane energy 2|p|²/m is under 0.01 eV. The first transition at that point whose mean Kane energy is 1 eV or more lies 1.91 eV higher.", "Some polarisation reaches 1 per μm at 2.75 eV, and at 2.97 eV all of them do, a spread of 0.22 eV. The first polarisation lies along a and the last perpendicular to the ab plane, 90° apart.", "Up to 10 eV, the mean ε₂, smoothed by 0.1 eV, has peaks of 3.0 at 3.3 eV, 6.7 at 4.6 eV, 6.7 at 6.7 eV and 5.4 at 8.8 eV.", "The mean index rises by 0.1831 from 656 to 486 nm, for an Abbe number of 7.6, which doesn't count, since the crystal absorbs at or near those wavelengths.", "Sunlight (AM1.5G) offers 6.8 mA/cm² above the band gap of 2.45 eV, of which a film 500 nm thick on a mirror, with no reflection at its front, absorbs 3.6 by direct transitions. With only the radiative loss of a perfect absorber with that gap, a film's efficiency would be 7.0%.", "Spin–orbit coupling, which is left out, narrows the band gap by 0.08 eV, and may move the onsets by as much.", "The remaining notes are on the crystal's structure and ground state.", "Its Ce comes out tetravalent, with no moment, which is doubtful in a compound without N, O, F or Cl: in our tests Ce was trivalent in all 30 such compounds that had a gap and a measured structure, though most of their formulas ask for that. So the real crystal, if it exists, may have moments on Ce, and then a narrower gap or none, whatever the method's usual error."]}, "run_times": {"this_property": ["HSE06 single point with band energies (11 atoms, 48 k-points, bands at 5 k-points): 3.8 min on 16 vCPUs (Intel Xeon).", "r²SCAN+rVV10 single point with independent-particle optics (11 atoms, 75 k-points, 123 bands, k·p interpolation between the k-points): 84 s on 4 vCPUs (Intel Xeon).", "r²SCAN+rVV10 single point with independent-particle optics (11 atoms, 75 k-points, 1 k-point for the optics, 40 empty bands): 55 s on 4 vCPUs (Intel Xeon).", "Together these used 70 vCPU-minutes."]}}